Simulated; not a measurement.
{"formula": "Ca3AlSb3", "space_group": "Pnma", "property": "spin–orbit splittings at the band edges", "method": {"name": "r²SCAN with spin–orbit coupling", "program": "dft", "known_error": "In our tests on 11 semiconductors with no atom heavier than tellurium, r²SCAN's split-off energies were typically 5% under the measured ones (in Carrier and Wei, arXiv:cond-mat/0403409), while its gaps are usually too narrow, and its spin splittings have had only one test against measurement (Sakano et al., arXiv:1205.3005)."}, "notes": ["The bands, and so the gap, were made self-consistent with spin–orbit coupling, with no atom moved.", "The crystal has an inversion, which with time reversal keeps every level twofold, so no band's spins are split.", "The remaining notes are on the crystal's structure and ground state.", "Without spin–orbit coupling, a narrow gap in r²SCAN+rVV10 of a compound of Sb, Te, Hg or Tl can be too wide as well as too narrow.", "With spin–orbit coupling a gap in r²SCAN+rVV10 is usually too narrow, so it needn't be nearer the real one than the gap without."], "caution": "Some of these results are doubtful; see the notes after them.", "structure": {"cell": {"a": 12.851, "b": 4.486, "c": 14.225}, "sites": [["Ca", "4c", 0.0597, 0.25, 0.111], ["Ca", "4c", 0.2723, 0.25, 0.2797], ["Ca", "4c", 0.3492, 0.25, 0.9956], ["Al", "4c", 0.0667, 0.25, 0.7029], ["Sb", "4c", 0.0402, 0.25, 0.3509], ["Sb", "4c", 0.1128, 0.25, 0.8898], ["Sb", "4c", 0.2556, 0.25, 0.6194]], "relaxed_in": "r²SCAN+rVV10", "starting_structure": "a calculated one from the Materials Project"}, "values": {"r²SCAN_gap_without_the_coupling_eV": 0.59, "r²SCAN_gap_with_the_coupling_eV": 0.4, "valence_top_at": "Γ", "conduction_bottom_at": "Γ", "valence_spin_splitting_meV": 0, "valence_spin_splitting_coefficient_α_eV_Å": 0, "conduction_spin_splitting_meV": 0, "conduction_spin_splitting_coefficient_α_eV_Å": 0}, "measured": ["Measured: band gap 0.65 eV."], "ground_state": {"method": "r²SCAN+rVV10", "program": "dft", "energy_above_hull_meV_per_atom": 0, "magnetic_order": "none"}, "notes_on_the_results": {"notes": ["Without the coupling, the valence edge at Γ has three levels within 303 meV. With it, the second pair of levels there lies 171 meV lower than the first, and the third 643 meV lower. The closest fit to one threefold level has a split-off energy of 490 meV. That doesn't count as a value, since levels so far apart may be unrelated, and fit by chance.", "Without the coupling, the conduction edge isn't a threefold level that lies clear of the other bands, so it gets no split-off energy.", "The remaining notes are on the crystal's structure and ground state.", "The ground state's band edges weren't searched for again with spin–orbit coupling, so its gap with that may be too wide."]}, "run_times": {"this_property": ["r²SCAN single point (28 atoms, 12 k-points): 29 s on 4 vCPUs (AMD EPYC).", "r²SCAN single point (28 atoms, 60 k-points): 17 s on 16 vCPUs (AMD EPYC).", "r²SCAN single point with band energies, 2 runs (28 atoms, 32 k-points): 20 s (bands at 4 k-points) and 53 s (bands at 66 k-points) on 16 vCPUs (AMD EPYC).", "r²SCAN+SOC single point with band energies (28 atoms, 20 k-points, with a search for the band edges over many further k-points): 40 s on 16 vCPUs (AMD EPYC).", "Together these used 37 vCPU-minutes."]}}